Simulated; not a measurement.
{"formula": "C7H7BrO2", "space_group": "P2_1", "property": "orbital make-up of the electronic states", "method": {"name": "r²SCAN+rVV10, with Löwdin's projections of the states", "program": "our DFT code", "known_error": "In our tests on 61 crystals, our DFT code and VASP agreed within 0.05 eV on a centre and 1 point on a share nine times in ten, but another choice of orbitals often changes a share by 10 to 60% of itself, and typically moves a centre by 0.1 eV, or by 0.3 for an early metal's d and 0.7 for a metal's p."}, "notes": ["Our DFT code projects the states on free atoms' orbitals, made orthogonal by Löwdin's method, and our own script averages over energy, so counts and shares are approximate.", "A shell's centre is the mean energy of the middle 80% of its filled states, over all its element's atoms, and its marks are the means around their 10% and 90% points. Its count includes its share of the bonds, so a formally empty shell has one too.", "What a shell has below the lowest energy that is counted, as in the 2s bands of N, O and F, is left out, so its count can be short.", "Energies are from the valence-band top, and states are counted down to −12 eV. A shell may have gaps between its marks, so its centre is a mean and needn't be a level. Weight in a distant band can pull a mark far out, and the centre too.", "The shares of the highest filled and the lowest empty state are means over any states that are degenerate with them. Those within 0.3 eV can differ, since a flatter band nearby can outweigh that state.", "The rest of the states lies in shells that aren't named, such as most elements' outer s, or in no orbital, as between the atoms.", "These states are calculated without spin–orbit coupling, which would split Br 4p.", "The remaining notes are on the crystal's structure and ground state.", "In a crystal of molecules, the gap in r²SCAN+rVV10 was typically 35 to 45% narrower than by G₀W₀ in our tests."], "structure": {"cell": {"a": 7.156, "b": 5.223, "c": 9.276, "beta": 92.73}, "sites": [["C", "2a", 0.0367, 0, 0.3154], ["C", "2a", 0.0523, 0.7625, 0.7104], ["C", "2a", 0.0913, 0.8227, 0.8662], ["C", "2a", 0.215, 0.6455, 0.6296], ["C", "2a", 0.2359, 0.7188, 0.9409], ["C", "2a", 0.3711, 0.5427, 0.8727], ["C", "2a", 0.3962, 0.6056, 0.7151], ["H", "2a", -0.006, 0.9485, 0.9176], ["H", "2a", 0.0252, 0.4138, 0.3468], ["H", "2a", 0.2341, 0.7196, 0.5218], ["H", "2a", 0.2571, 0.7604, 0.055], ["H", "2a", 0.3204, 0.3437, 0.8762], ["H", "2a", 0.4834, 0.4657, 0.6633], ["H", "2a", 0.5064, 0.5432, 0.9321], ["O", "2a", 0.11, 0.3978, 0.6165], ["O", "2a", 0.1785, 0.8908, 0.2898], ["Br", "2a", 0.4619, 0.4287, 0.3013]], "relaxed_in": "r²SCAN+rVV10", "starting_structure": "a measured one from the Crystallography Open Database"}, "values": {"filled_shells": {"C 2p": {"electrons_per_atom": 2.7, "centre_eV": -4.73, "lower_mark_eV": -8.8, "upper_mark_eV": -1.1}, "H 1s": {"electrons_per_atom": 0.7, "centre_eV": -5.18, "lower_mark_eV": -9.4, "upper_mark_eV": -1.9}, "O 2p": {"electrons_per_atom": 4.5, "centre_eV": -4.03, "lower_mark_eV": -8.0, "upper_mark_eV": -1.3}, "Br 4p": {"electrons_per_atom": 5.1, "centre_eV": -1.42, "lower_mark_eV": -4.2, "upper_mark_eV": -0.6}}, "shares_within_0.3_eV_of_the_valence_band_top_percent": {"C 2p": 69, "O 2p": 13, "Br 4p": 10, "H 1s": 5, "the rest": 3}, "shares_within_0.3_eV_of_the_conduction_band_bottom_percent": {"C 2p": 56, "O 2p": 14, "Br 4p": 12, "H 1s": 5, "the rest": 12}, "shares_of_the_highest_filled_state_percent": {"C 2p": 65, "O 2p": 18, "Br 4p": 10, "H 1s": 5, "the rest": 3}, "shares_of_the_lowest_empty_state_percent": {"C 2p": 51, "Br 4p": 22, "H 1s": 4, "O 2p": 3, "the rest": 19}}, "ground_state": {"method": "r²SCAN+rVV10", "program": "our DFT code", "energy_above_hull_meV_per_atom": 265, "magnetic_order": "none"}, "run_times": {"this_property": ["Our DFT code, r²SCAN+rVV10 single point with density of states (34 atoms, 60 k-points, 528-point k-mesh for the density of states): 58 s on 16 vCPUs (AMD EPYC)."]}}